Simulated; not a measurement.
{"formula": "La2GdMg3Pt2Au", "space_group": "Amm2", "property": "Mössbauer parameters", "of": {"nucleus": "155Gd"}, "method": {"name": "r²SCAN", "program": "dft", "known_error": "In our tests its isomer shifts missed 17 measured ones by 0.02 mm/s on average, of a range of 0.7."}, "notes": ["The parameters are for atoms at rest. Velocities are for the γ ray of 86.5 keV. The coupling is eQVzz, for the ground level's tabulated quadrupole moment Q of +1270 mb (Stone, IAEA, INDC(NDS)-0833, 2021).", "The isomer shift is against a source in SmPd₃, from the density at the nucleus by a straight line that is fitted to the measured shifts of 17 sites. Thirteen of those sites are in closely related silicides, and none is in an oxide. In our tests on three metals, Vzz was 0.4 to 1.6 times the measured one.", "Spin–orbit coupling is left out, which can move the gradients at and beside Gd, Pt and Au. In our tests it moved some heavy elements' by next to nothing, and Bi's in Bi₂Se₃ by over half.", "The gradients are those of the magnetic state, whose order, uneven filling of the orbitals or slight distortion can give a site a gradient or an asymmetry that the structure's symmetry forbids.", "The remaining notes are on the crystal's structure and ground state.", "r²SCAN can choose the wrong magnetic order in a metal."], "values": {"sites": {"Gd": {"isomer_shift_mm_per_s": 0.24, "quadrupole_coupling_mm_per_s": -3.16, "Vzz_1e21_V_per_m2": -7.19, "asymmetry": 0.42, "Vzz_axis": "along a"}}}, "structure": {"cell": {"a": 4.128, "b": 13.334, "c": 7.626}, "sites": [["La", "4d", 0, 0.2106, 0], ["Gd", "2a", 0, 0, 0.3728], ["Mg", "2b", 0.5, 0, 0.0362], ["Mg", "4e", 0.5, 0.1181, 0.6646], ["Pt", "4e", 0.5, 0.1627, 0.2915], ["Au", "2a", 0, 0, 0.7843]], "relaxed_in": "r²SCAN", "starting_structure": "a calculated one from the Open Quantum Materials Database"}, "ground_state": {"method": "r²SCAN", "program": "dft", "energy_above_hull_meV_per_atom": 5, "magnetic_order": "antiferromagnetic"}, "notes_on_the_results": {"notes": ["No hyperfine field is given, since in our tests at Eu and Gd its contact part was 3 to 8 times the whole measured field."]}, "run_times": {"this_property": ["r²SCAN single point with electric field gradients, 4 runs (18 atoms, spin-polarised): from 4.0 min (245 k-points) to 7.6 min (480 k-points) on 16 vCPUs (AMD EPYC), summing to 23 min."]}}